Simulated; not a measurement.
{"formula": "Ba2Y3Sn4", "space_group": "P2_1/c", "property": "relaxed structure and formation energy", "method": {"name": "r²SCAN", "program": "dft", "known_error": "On alloys and other crystals with few anions or none in our tests, it missed measured formation enthalpies by 0.05 eV per atom and volumes by 1.5% on average. Its competing phases and elements may have used any of our builds. Put on one zero, their energies agreed within 0.13 meV per atom in nine of ten, but about one magnetic run in fifty ended in another state."}, "notes": ["A learned potential took the relaxation's first steps, and DFT finished it. No distortion of lower symmetry was looked for, except any that an order of spins or orbitals brings, so the crystal may be unstable against one.", "The values with spin–orbit coupling rest on a further run, with no atom moved and the spins started along c. All the others leave it out.", "The hull is built from a list of measured and predicted phases of these elements, in the same method. Most of those were relaxed by a learned potential and then loosely by DFT, which in a few left the potential's cell as it was.", "In our tests the cohesive energies of 22 transition metals missed by 0.4 eV per atom on average, and a compound carries its elements' errors in proportion.", "The states at the Fermi level are averaged over about 0.1 eV.", "A label such as Y1 counts that element's sites, in the structure's order.", "Our list of phases has no other structure of this formula, so none was compared.", "r²SCAN puts grey tin, the reference for Sn, about 0.1 eV per atom too far below white tin, the metal (against the real difference in Mehl et al., arXiv:2010.07168). So a metal's formation energy can be about 0.1 eV too high for each Sn atom, as our fit to measured intermetallics also finds, with a wide scatter. That changes its energy above the hull only where elemental Sn is a competing phase."], "caution": "Some of these results are doubtful; see the notes after them.", "structure": {"cell": {"a": 8.553, "b": 8.701, "c": 8.298, "beta": 107.55}, "sites": [["Ba", "4e", 0.3117, 0.1735, 0.4359], ["Y", "2a", 0, 0, 0], ["Y", "4e", 0.2496, 0.6676, 0.2461], ["Sn", "4e", 0.0043, 0.6268, 0.8668], ["Sn", "4e", 0.4122, 0.5414, 0.6253]], "relaxed_in": "r²SCAN", "before_relaxation": {"source": "a guess, made by putting other elements into another crystal's structure, and relaxing or resizing it with learned potentials", "space_group": "P2_1/c", "cell": {"a": 8.565, "b": 8.679, "c": 8.291, "beta": 107.81}, "sites": [["Ba", "4e", 0.314, 0.173, 0.4364], ["Y", "2a", 0, 0, 0], ["Y", "4e", 0.2523, 0.6667, 0.2476], ["Sn", "4e", 0.0025, 0.6251, 0.8666], ["Sn", "4e", 0.4123, 0.5398, 0.6255]]}}, "values": {"formation_energy_eV_per_atom": -0.861, "energy_above_hull_meV_per_atom": 3, "cohesive_energy_eV_per_atom": 4.14, "band_gap_eV": 0.0, "states_at_fermi_level_per_eV_per_atom": 0.21, "unenhanced_sommerfeld_coefficient_mJ_per_K2_per_mol_of_atoms": 0.49, "density_g_per_cm3": 5.73, "volume_Å3_per_atom": 32.71, "magnetic_order": "ferromagnetic", "kind_of_order_is_decided_in_this_method": false, "net_moment_μB_per_formula_unit": 0.89, "formation_energy_with_spin_orbit_eV_per_atom": -0.864, "band_gap_with_spin_orbit_eV": 0.0, "states_at_fermi_level_with_spin_orbit_per_eV_per_atom": 0.23, "dimensions_of_bonding": 3, "is_polar": false, "nearest_neighbours_Å": {"Sn–Sn": 3.0, "Y–Sn": 3.14, "Ba–Sn": 3.49}, "neighbours": {"Ba": "7 Sn at 3.49 to 3.87 Å, 4 Y at 4.04 to 4.12 Å and 3 Ba (1 at 4.31 and 2 at 4.36 Å)", "Y1": "6 Sn (2 at 3.23, 2 at 3.38 and 2 at 3.43 Å), 4 Y (2 at 3.72 and 2 at 3.80 Å) and 4 Ba (2 at 4.04 and 2 at 4.08 Å)", "Y2": "6 Sn at 3.14 to 3.31 Å, 2 Y at 3.72 and 3.80 Å and 2 Ba at 4.07 and 4.12 Å", "Sn1": "1 Sn at 3.14 Å, 5 Y at 3.14 to 3.43 Å and 3 Ba (1 at 3.54, 1 at 3.58 and 1 at 3.63 Å)", "Sn2": "1 Sn at 3.00 Å, 4 Y at 3.19 to 3.38 Å and 4 Ba at 3.49 to 3.87 Å"}, "lowest_mixture_of_other_formulas": [{"formula": "Y4Sn3", "space_group": "I-43d", "share_of_atoms": 0.583, "formation_energy_eV_per_atom": -0.887, "structure_is_by_analogy": true}, {"formula": "BaSn", "space_group": "Cmcm", "share_of_atoms": 0.278, "formation_energy_eV_per_atom": -0.846, "structure_is_from": "the Materials Project"}, {"formula": "Ba3Sn2", "space_group": "P4_32_12", "share_of_atoms": 0.139, "formation_energy_eV_per_atom": -0.802, "structure_is_from": "the Materials Project"}], "energy_above_that_mixture_meV_per_atom": 3}, "notes_on_the_results": {"notes": ["Another state ties with parallel spins, which are shown by convention.", "The formation energy is relative to bcc Ba, hcp Y (ferromagnetic in r²SCAN, unlike the real metal; the moments lower that metal by about 40 meV per Y atom) and grey Sn.", "The relaxed crystal is itself among the listed phases, one built by analogy with a form of La₂Y₃Sn₄.", "The magnetic order is undecided, since the lowest states are too close to rank with confidence. DFT often gives a metal weak moments that the real one lacks, so this one's may not be real.", "It has no gap, as the valence and conduction bands overlap, by at least 0.25 eV.", "With spin–orbit coupling it has no gap, as the valence and conduction bands, of both spins together, overlap by at least 0.14 eV. Without it there is none, as they overlap by at least 0.15 eV. The two overlaps come from different k-points, so a change in them needn't all be the coupling's."]}, "run_times": {"relaxation_and_ground_state": ["The learned potential PET-MAD, first guess at the structure, which DFT may not use (18 atoms): 14 s on 4 vCPUs (Intel Xeon).", "r²SCAN single point (18 atoms, 16 k-points, spin-polarised): 31 s on 4 vCPUs (AMD EPYC).", "r²SCAN single point, 15 runs: from 9 s (18 atoms, 60 k-points, light settings) to 1.8 min (72 atoms, 20 k-points, spin-polarised, light settings) on 16 vCPUs (AMD EPYC), summing to 9.5 min.", "r²SCAN relaxation (18 atoms, 72 k-points, spin-polarised, 5 steps): 50 s on 16 vCPUs (AMD EPYC).", "r²SCAN single point with band energies, 3 runs (18 atoms, 180 k-points, spin-polarised): from 55 s (bands at 16 k-points) to 96 s (bands at 137 k-points) on 16 vCPUs (AMD EPYC), summing to 3.6 min.", "r²SCAN single point with density of states (18 atoms, 36 k-points, 288-point k-mesh for the density of states, spin-polarised): 48 s on 16 vCPUs (AMD EPYC).", "r²SCAN+SOC single point with density of states (18 atoms, 36 k-points, 288-point k-mesh for the density of states): 11 min on 16 vCPUs (AMD EPYC).", "r²SCAN+SOC single point with band energies (18 atoms, 36 k-points, bands at 19 k-points): 67 s on 16 vCPUs (AMD EPYC).", "Together these used 7.2 vCPU-hours."]}}